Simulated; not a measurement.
{"formula": "WTeSe", "space_group": "P-6m2", "property": "band gap", "method": {"name": "HSE06, without phonons or spin–orbit coupling, but for the values that name the coupling", "program": "dft", "known_error": "In our tests on 27 semiconductors to which it gave under 1 eV, HSE06 missed the measured gap by 0.2 eV on average."}, "notes": ["The change that spin–orbit coupling makes to the gap is from HSE06 made self-consistent with it.", "In our tests on 16 gaps under 4 eV, HSE06 with the coupling was 0.2 eV narrower than measured on average, and it can be 1 eV narrower in an ionic crystal.", "The remaining notes are on the crystal's structure and ground state.", "The ground state's two gaps alone don't show whether spin–orbit coupling has inverted the bands."], "structure": {"cell": {"a": 3.412, "c": 13.705}, "sites": [["W", "1a", 0, 0, 0], ["W", "1d", "1/3", "2/3", 0.5], ["Te", "2g", 0, 0, 0.365], ["Se", "2h", "1/3", "2/3", 0.1188]], "relaxed_in": "r²SCAN+rVV10", "starting_structure": "a calculated one from the Alexandria database"}, "values": {"band_gap_eV": 0.89, "gap_type": "direct", "valence_top_at": "K", "conduction_bottom_at": "K", "least_direct_gap_eV": 0.89, "band_gap_with_spin_orbit_eV": 0.57, "least_direct_gap_with_spin_orbit_eV": 0.57}, "ground_state": {"method": "r²SCAN+rVV10", "program": "dft", "energy_above_hull_meV_per_atom": 49, "band_gap_eV": 0.63, "band_gap_with_spin_orbit_eV": 0.37, "magnetic_order": "none"}, "notes_on_the_results": {"notes": ["The remaining notes are on the crystal's structure and ground state.", "Another structure of this formula, one from Alexandria in space group C2/m, lies 34 meV per atom below the crystal."]}, "run_times": {"this_property": ["HSE06 single point with band energies (6 atoms, 128 k-points, bands at 4 k-points): 29 s on 16 vCPUs (AMD EPYC).", "HSE06 single point (6 atoms, 128 k-points): 14 s on 16 vCPUs (AMD EPYC).", "HSE06+SOC single point with band energies (6 atoms, 128 k-points, bands at 1 k-point): 1.7 min on 16 vCPUs (AMD EPYC).", "Together these used 38 vCPU-minutes."]}}